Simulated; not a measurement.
{"formula": "Rb2PuF7", "space_group": "C2/c", "property": "magnetic ordering temperature, exchange couplings and magnons", "method": {"name": "r²SCAN+U (U = 1 eV on Pu) fit to collinear orders' energies, with a classical Monte Carlo", "program": "The DFT code and UppASD 6.0.2", "known_error": "Our tests had too few crystals with such spins to give its error."}, "notes": ["These values belong to the calculated collinear order, which may well not be the real one, and another order would have others.", "The couplings are from the energies of collinear orders, with the relaxed crystal held. 16 runs were made, in cells of up to 40 atoms. The k-meshes have 18 to 36 points.", "The Curie–Weiss temperature is much rougher than an ordering temperature, and can have the wrong sign where couplings compete.", "With the same couplings, quantum spins S would have mean-field and Curie–Weiss temperatures (S + 1)/S times as large as these classical ones.", "With a U the couplings and magnons may still be too strong. Classical spins order too low, which can hide that in the temperature.", "The remaining notes are on the crystal's structure and ground state.", "With spin–orbit coupling a gap in r²SCAN+U is usually too narrow, so it needn't be nearer the real one than the gap without.", "r²SCAN+U can choose the wrong magnetic order, or give one to a crystal that really has none."], "caution": "Some of these results are doubtful; see the notes after them.", "structure": {"cell": {"a": 14.281, "b": 6.909, "c": 8.119, "beta": 125.98}, "sites": [["Rb", "8f", 0.1733, 0.0137, 0.2306], ["Pu", "4e", 0, 0.5354, 0.25], ["F", "4e", 0, 0.8478, 0.25], ["F", "8f", 0.0745, 0.3751, 0.067], ["F", "8f", 0.1092, 0.292, 0.4283], ["F", "8f", 0.1707, 0.3813, 0.8596]], "relaxed_in": "r²SCAN+U (U = 1 eV on Pu)", "starting_structure": "a calculated one from the Alexandria database"}, "values": {"curie_temperature_K": null}, "ground_state": {"method": "r²SCAN+U", "program": "dft", "energy_above_hull_meV_per_atom": 5, "magnetic_order": "ferromagnetic", "kind_of_order_is_decided_in_this_method": false}, "notes_on_the_results": {"notes": ["Because of the f moments of Pu, none of the figures below is given as a value.", "They are fitted to E = −Σ J e·e over pairs of unit vectors, so a positive J favours parallel spins. There are 7 couplings, out to 7.9 Å, which take in those of longer bonds. The fit misses the energies by 0.00 meV per spin, where those energies span 0.59 meV per spin. The spins are Pu 3.0 μB, by the orders' net moments. Spin–orbit coupling is left out, and the functional describes the f moments of Pu badly, so what follows may be far from the truth.", "The chief couplings in meV, each with the first atom's number of such neighbours: Pu–Pu +0.26 (2 at 4.09 Å), +0.03 (2 at 6.50 Å), −0.01 (2 at 6.91 Å), 0.00 (2 at 7.00 Å), 0.00 (2 at 7.60 Å), 0.00 (4 at 7.79 Å), 0.00 (4 at 7.93 Å).", "All of one atom's couplings add up to: Pu +0.59 meV.", "In the model this order is stable against every small turn, so no spiral, canting or other order lies lower.", "In a classical Monte Carlo (UppASD) it orders at 0.88 K, against 2.3 K in mean field. In one direction the order has next to no stiffness, so the Monte Carlo's figure depends much on the shape of the sample that was simulated, and isn't given as a value. The Curie–Weiss temperature is +2.3 K for these classical spins.", "Magnons, by UppASD's linear spin-wave theory without anisotropy: their band is 0.78 meV wide, and the stiffness D of ħω = Dq² is 0.47 meV Å², the geometric mean of three principal values that run from 0.04 to 3.0. That is an exchange stiffness A of 0.00 pJ/m.", "The remaining notes are on the crystal's structure and ground state.", "The crystal's relaxation moved far from the starting structure.", "The ground state's moments on plutonium are the spins alone, without the orbital moments that spin–orbit coupling brings. The real moments on plutonium, and their order, may be quite different, or they may vanish.", "The magnetic order is undecided, since the lowest states are too close to rank with confidence.", "The gap depends on the order: in r²SCAN+U and on the same k-points, another state, with opposed spins and no net moment, has a gap that is 0.05 eV wider."]}, "run_times": {"this_property": ["r²SCAN+U single point, 2 runs (20 atoms, 36 k-points, spin-polarised): 43 to 65 s each on 4 vCPUs (AMD EPYC).", "r²SCAN+U single point, 14 runs (40 atoms, spin-polarised): from 20 s (18 k-points) to 95 s (25 k-points) on 16 vCPUs, summing to 9.6 min.", "UppASD, classical Heisenberg Monte Carlo temperature scan with the model's ground state and spin waves (2 spins and 18 couplings per cell, supercells of some thousands of spins): 17 s on 16 vCPUs (AMD EPYC).", "Together these used 2.8 vCPU-hours."]}}